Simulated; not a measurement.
{"formula": "Hg7InS6Cl5", "space_group": "P-1", "property": "relaxed structure and ground state", "method": {"name": "vdW-DF3-opt2", "program": "VASP 6.6.1", "in_general": "The crystal is relaxed with density functional theory in VASP, a plane-wave PAW code, using vdW-DF3-opt2, a nonlocal van der Waals functional, with spin. DFT starts from a learned potential's guess (PET-MAD or PET-OMat) where that lies near the starting structure, and from the starting structure too where the guess goes far. A few collinear magnetic orders are tried wherever a moment survives, and the relaxation keeps the starting symmetry unless such an order lowers it. All this is at 0 K, for perfectly ordered crystals, without zero-point energy, spin–orbit coupling or a Hubbard U. VASP gives the energies, forces and stresses, and our own optimiser moves the atoms and the cell, with the stress corrected for the finite cutoff."}, "structure": {"cell": {"a": 7.458, "b": 10.434, "c": 13.796, "alpha": 108.95, "beta": 105.22, "gamma": 93.44}, "sites": [["Hg", "1a", 0, 0, 0], ["Hg", "1h", 0.5, 0.5, 0.5], ["Hg", "2i", 0.023, 0.3891, 0.6596], ["Hg", "2i", 0.2137, 0.3651, 0.9414], ["Hg", "2i", 0.2847, 0.1195, 0.5608], ["Hg", "2i", 0.3107, 0.7102, 0.939], ["Hg", "2i", 0.3717, 0.9587, 0.2301], ["Hg", "2i", 0.3756, 0.4588, 0.2289], ["In", "2i", 0.1176, 0.8622, 0.6779], ["S", "2i", 0.0413, 0.4997, 0.8501], ["S", "2i", 0.1323, 0.289, 0.5051], ["S", "2i", 0.1302, 0.8317, 0.0663], ["S", "2i", 0.3626, 0.6264, 0.3923], ["S", "2i", 0.3671, 0.2669, 0.0716], ["S", "2i", 0.3939, 0.9267, 0.6009], ["Cl", "2i", 0.0254, 0.9201, 0.327], ["Cl", "2i", 0.1378, 0.2063, 0.2478], ["Cl", "2i", 0.2582, 0.6424, 0.6671], ["Cl", "2i", 0.3244, 0.9735, 0.8686], ["Cl", "2i", 0.4839, 0.3189, 0.8296]], "relaxed_in": "vdW-DF3-opt2", "starting_structure": "a measured one from the Crystallography Open Database", "before_relaxation": {"space_group": "P-1", "cell": {"a": 7.374, "b": 10.452, "c": 13.752, "alpha": 109.41, "beta": 105.26, "gamma": 93.75}, "sites": [["Hg", "1a", 0, 0, 0], ["Hg", "1h", 0.5, 0.5, 0.5], ["Hg", "2i", 0.0148, 0.3855, 0.6596], ["Hg", "2i", 0.2109, 0.3607, 0.9411], ["Hg", "2i", 0.2867, 0.1203, 0.5649], ["Hg", "2i", 0.3077, 0.7033, 0.9374], ["Hg", "2i", 0.3717, 0.9579, 0.2282], ["Hg", "2i", 0.3756, 0.4559, 0.2281], ["In", "2i", 0.1152, 0.8596, 0.675], ["S", "2i", 0.0421, 0.4943, 0.851], ["S", "2i", 0.1317, 0.2855, 0.5098], ["S", "2i", 0.1322, 0.8337, 0.0635], ["S", "2i", 0.3645, 0.6214, 0.3912], ["S", "2i", 0.3704, 0.2683, 0.071], ["S", "2i", 0.3945, 0.9292, 0.6024], ["Cl", "2i", 0.0248, 0.9227, 0.3256], ["Cl", "2i", 0.1414, 0.2077, 0.2518], ["Cl", "2i", 0.2512, 0.6418, 0.6649], ["Cl", "2i", 0.3202, 0.9719, 0.8652], ["Cl", "2i", 0.4873, 0.3219, 0.8307]]}}, "values": {"volume_Å3_per_atom": 25.46, "density_g_per_cm3": 6.48, "formation_energy_eV_per_atom": -0.519, "band_gap_eV": 1.41, "least_direct_gap_eV": 1.44, "magnetic_order": "none"}, "measured": ["Measured at an unlisted temperature: a = 7.374 Å, b = 10.452 Å, c = 13.752 Å, α = 109.41°, β = 105.26° and γ = 93.75° (Liu et al., Inorganic Chemistry, 2012; COD 4328966). The relaxed volume is 1.7% larger. In the measured cell, the relaxed fractional coordinates put every atom within 0.09 Å of its measured place."], "notes_on_the_results": {"notes": ["Relaxed Hg₇InS₆Cl₅: space group P-1, 38 atoms in the primitive cell, 25.46 Å³ per atom, 6.48 g/cm³", "Neighbours: Hg1 and Hg5 have 2 S at 2.38 to 2.39 Å (171 to 180° apart) and 2 Cl at 3.18 to 3.24 Å [HgS₂Cl₂, with angles of 82 to 180°; more Cl from 3.36 Å]. Hg2 has 2 S at 2.37 Å (180° apart) [2 more S at 3.44 Å]. Hg3 has 3 S (1 at 2.42, 1 at 2.47 and 1 at 2.76 Å) and 1 Cl at 3.04 Å [HgS₃Cl, with angles of 80 to 158°; 1 more Cl at 3.29 Å]. Hg4 has 3 S (1 at 2.39, 1 at 2.42 and 1 at 3.14 Å, the nearest two 166° apart) and 1 Cl at 2.82 Å [HgS₃Cl, with angles of 80 to 166°]. Hg6 has 3 S (1 at 2.45, 1 at 2.55 and 1 at 2.61 Å) and 2 Cl at 3.20 and 3.28 Å [1 more Cl at 3.49 Å]. Hg7 has 2 S at 2.39 and 2.40 Å (176° apart) and 4 Cl (2 at 3.09, 1 at 3.18 and 1 at 3.26 Å). Hg8 has 3 S (1 at 2.39, 1 at 2.41 and 1 at 3.12 Å, the nearest two 172° apart) and 3 Cl (1 at 2.91, 1 at 3.15 and 1 at 3.21 Å). In has 4 Cl (1 at 2.51, 2 at 2.56 and 1 at 2.58 Å) and 2 S at 2.63 and 2.70 Å [InCl₄S₂ octahedron, angles 81 to 99°]. S1 has 4 Hg (3 at 2.39 to 2.61 and 1 at 3.12 Å). S2 and S6 have 2 Hg at 2.38 to 2.42 Å and 1 In at 2.63 to 2.70 Å. S3 has 4 Hg (3 at 2.38 to 2.55 and 1 at 3.14 Å). S4 has 3 Hg (1 at 2.37, 1 at 2.39 and 1 at 2.76 Å, the nearest two 94° apart). S5 has 3 Hg (1 at 2.41, 1 at 2.42 and 1 at 2.45 Å). Cl1 has 1 In at 2.58 Å and 4 Hg at 3.18 to 3.29 Å. Cl2 has 1 In at 2.56 Å and 3 Hg (1 at 3.18, 1 at 3.21 and 1 at 3.24 Å). Cl3 and Cl4 have 1 In at 2.51 to 2.56 Å and 2 Hg at 3.04 to 3.20 Å. Cl5 has 4 Hg at 2.82 to 3.28 Å. The shortest Hg–Hg distance is 3.48 Å and Hg–In 3.83 Å.", "Formation energy: −0.519 eV per atom, from bcc Hg (space group Im-3m; vdW-DF3-opt2 puts this form 17 meV per atom lower than α-Hg), tetragonal In (space group I4/mmm), orthorhombic S₈ (space group Fddd) and Cl₂ molecules.", "Magnetism: no moments survive from a start with parallel spins.", "Band gap (vdW-DF3-opt2): 1.41 eV, indirect, from the zone-boundary point k = (0, 0.5, −0.5) to Γ. The least direct gap is 1.44 eV, at Γ. Here k is in the reciprocal axes of the conventional cell."]}, "run_times": {"this_calculation": ["The learned potential PET-MAD, first guess at the structure, which DFT may not use (38 atoms): 15 s on 4 vCPUs (AMD EPYC).", "VASP, vdW-DF3-opt2 single point (38 atoms, 6 k-points, spin-polarised, light settings): 6.5 min on 32 vCPUs (Intel Xeon).", "The learned potential PET-OMat, finite-difference Hessian to precondition DFT's relaxation, 2 runs (38 atoms): 21 to 22 s each on 4 vCPUs (AMD EPYC).", "VASP, vdW-DF3-opt2 relaxation, 2 runs (38 atoms): 27 min (6 k-points, 5 steps) and 63 min (36 k-points, 3 steps) on 32 vCPUs (Intel Xeon).", "VASP, vdW-DF3-opt2 single point with band energies (38 atoms, 12 k-points, bands at 103 k-points): 48 min on 32 vCPUs (AMD EPYC).", "Together these used 77 vCPU-hours."]}}